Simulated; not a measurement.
{"formula": "Ag2HgSiS4", "space_group": "I-42m", "property": "spin–orbit splittings at the band edges", "method": {"name": "r²SCAN with spin–orbit coupling", "program": "dft", "known_error": "In our tests on 11 semiconductors with no atom heavier than tellurium, r²SCAN's split-off energies were typically 5% under the measured ones (in Carrier and Wei, arXiv:cond-mat/0403409), while its gaps are usually too narrow, and its spin splittings have had only one test against measurement (Sakano et al., arXiv:1205.3005)."}, "notes": ["The bands, and so the gap, were made self-consistent with spin–orbit coupling, with no atom moved.", "Coordinates of k are in the reciprocal axes of the conventional cell.", "The remaining notes are on the crystal's structure and ground state.", "r²SCAN puts Cu's and Ag's filled d levels too high, so such a compound's gap is typically 0.6 to 1.1 eV too narrow, and can close."], "caution": "Some of these results are doubtful; see the notes after them.", "values": {"r²SCAN_gap_without_the_coupling_eV": 0.81, "r²SCAN_gap_with_the_coupling_eV": 0.81, "valence_top_at": "near k = (0.49, 0.49, 0.01)", "conduction_bottom_at": "Γ", "valence_spin_splitting_meV": 4, "valence_spin_splitting_coefficient_α_eV_Å": 0.18, "conduction_spin_splitting_meV": 0, "conduction_spin_splitting_coefficient_α_eV_Å": "under 0.05"}, "structure": {"cell": {"a": 5.566, "c": 11.575}, "sites": [["Ag", "4d", 0, 0.5, 0.25], ["Hg", "2a", 0, 0, 0], ["Si", "2b", 0, 0, 0.5], ["S", "8i", 0.2155, 0.2155, 0.3873]], "relaxed_in": "r²SCAN", "starting_structure": "a calculated one, made by putting other elements into a structure from the Materials Project or the Crystallography Open Database and relaxing it with the learned potential PET-OMat"}, "ground_state": {"method": "r²SCAN", "program": "dft", "energy_above_hull_meV_per_atom": 10, "magnetic_order": "none"}, "notes_on_the_results": {"notes": ["r²SCAN's gap with the coupling, 0.81 eV, is well under HSE06's with spin–orbit coupling, 1.53, which can make the spin splittings many times too large.", "Without the coupling, neither edge is a threefold level that lies clear of the other bands, so no split-off energy is given.", "Spins at the valence edge: the band's two branches lie 4.4 meV apart. The edge lies 0.013 Å⁻¹ from the zone-boundary point k = (0.5, 0.5, 0), where time reversal makes them meet, and 1.0 meV higher than the band there. Near that point they part by 2αk, with a linear coefficient α of 0.18 eV Å along [1 1 0], 0.07 along [1 −1 0], and next to nothing at right angles to both. The spins turn the opposite way to k as k goes round the point, in Dresselhaus's pattern. Their component along any one axis makes up at most 85% of their squared length, with each direction of k weighted by its splitting squared. The points that are equivalent to it, or nearly, have other axes, and over them all the share is 50%.", "Spins at the conduction edge: the band's two branches lie within 1 meV of each other. Near Γ they have no splitting that is linear in k, or one with a coefficient under 0.05 eV Å.", "The remaining notes are on the crystal's structure and ground state.", "The crystal lies 10 meV per atom above another structure of this formula, one built by analogy with a form of Cu₂HgSiS₄, in space group Pmn2_1."]}, "run_times": {"this_property": ["r²SCAN+SOC single point with band energies (8 atoms, 75 k-points, with a search for the band edges): 57 s on 16 vCPUs (Intel Xeon)."]}}